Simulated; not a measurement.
{"formula": "TlSn2Te3", "space_group": "Immm", "property": "relaxed structure and formation energy", "method": {"name": "r²SCAN+rVV10", "program": "our DFT code"}, "notes": ["A learned potential took the relaxation's first steps, and DFT finished it. No distortion of lower symmetry was looked for, except any that an order of spins or orbitals brings, so the crystal may be unstable against one.", "The values with spin–orbit coupling rest on a further run, with no atom moved. All the others leave it out. In our tests on six compounds, our DFT code and VASP differed by 0.01 eV per atom on average in the coupling's effect on the formation energy.", "The hull is built from a list of measured and predicted phases of these elements, in the same method. Most of those were relaxed by a learned potential and then loosely by DFT, which in a few left the potential's cell as it was.", "Without spin–orbit coupling, which lowers free atoms of Tl, Pb, Bi and Po, the cohesive energy is too high.", "The states at the Fermi level are averaged over about 0.1 eV.", "A label such as Te1 counts that element's sites, in the structure's order.", "The formation energy is relative to hcp Tl, grey Sn and trigonal Te.", "Our list of phases has no other structure of this formula, so none was compared."], "structure": {"cell": {"a": 4.457, "b": 6.268, "c": 13.678}, "sites": [["Tl", "2a", 0, 0, 0], ["Sn", "4i", 0, 0, 0.334], ["Te", "2d", 0.5, 0, 0.5], ["Te", "4j", 0.5, 0, 0.1776]], "relaxed_in": "r²SCAN+rVV10", "before_relaxation": {"source": "a calculated one from the Alexandria database", "space_group": "Immm", "cell": {"a": 4.527, "b": 6.325, "c": 13.864}, "sites": [["Tl", "2a", 0, 0, 0], ["Sn", "4i", 0, 0, 0.3335], ["Te", "2d", 0.5, 0, 0.5], ["Te", "4j", 0.5, 0, 0.1775]]}}, "values": {"formation_energy_eV_per_atom": -0.283, "energy_above_hull_meV_per_atom": 21, "cohesive_energy_eV_per_atom": 3.08, "band_gap_eV": 0.0, "states_at_fermi_level_per_eV_per_atom": 0.48, "unenhanced_sommerfeld_coefficient_mJ_per_K2_per_mol_of_atoms": 1.14, "density_g_per_cm3": 7.17, "volume_Å3_per_atom": 31.84, "magnetic_order": "none", "formation_energy_with_spin_orbit_eV_per_atom": -0.264, "band_gap_with_spin_orbit_eV": 0.0, "states_at_fermi_level_with_spin_orbit_per_eV_per_atom": 0.48, "dimensions_of_bonding": 3, "is_polar": false, "nearest_neighbours_Å": {"Sn–Te": 3.09, "Tl–Te": 3.13}, "neighbours": {"Tl": "6 Te (2 at 3.13 and 4 at 3.30 Å) [TlTe₆ octahedron, angles 85 to 95°]", "Sn": "6 Te (2 at 3.09, 2 at 3.14 and 2 at 3.18 Å) [SnTe₆ octahedron]", "Te1": "2 Tl at 3.13 Å and 4 Sn at 3.18 Å", "Te2": "4 Sn (2 at 3.09 and 2 at 3.14 Å) and 2 Tl at 3.30 Å"}, "lowest_mixture_of_other_formulas": [{"formula": "TlSn4Te5", "space_group": "R-3m", "share_of_atoms": 0.714, "formation_energy_eV_per_atom": -0.299, "structure_is_from": "OQMD"}, {"formula": "Tl2SnTe3", "space_group": "Pnma", "share_of_atoms": 0.286, "formation_energy_eV_per_atom": -0.316, "structure_is_from": "the Materials Project"}], "energy_above_that_mixture_meV_per_atom": 21}, "notes_on_the_results": {"notes": ["Through its 6 Te, Tl shares edges with 2 Tl and 10 Sn, and corners with 2 Tl (Tl–Te–Tl 180°) and 4 Sn. Through its 6 Te, Sn shares edges with 5 Tl and 7 Sn, and corners with 2 Tl and 4 Sn (Sn–Te–Sn 174 to 180°).", "No moments survive from a start with parallel spins."], "on_the_method": {"known_error": "On compounds with a large volume per atom in our tests, it missed measured formation enthalpies by 0.06 eV per atom and volumes by 1.7% on average. Its competing phases and elements may have used any of our builds. Put on one zero, their energies agreed within 0.13 meV per atom in nine of ten, but about one magnetic run in fifty ended in another state."}}, "run_times": {"relaxation_and_ground_state": ["The learned potential PET-MAD, first guess at the structure, which DFT may not use (6 atoms): 13 s on 4 vCPUs (Intel Xeon).", "Our DFT code, r²SCAN+rVV10 single point, 4 runs (6 atoms): from 4 s (200 k-points, light settings) to 24 s (200 k-points, spin-polarised, light settings) on 4 vCPUs, summing to 53 s.", "Our DFT code, r²SCAN+rVV10 relaxation, 2 runs (6 atoms): 8 s (192 k-points, 5 steps) and 17 s (480 k-points, 4 steps) on 4 vCPUs.", "Our DFT code, r²SCAN+rVV10 single point with band energies (6 atoms, 240 k-points, bands at 220 k-points): 15 s on 4 vCPUs (AMD EPYC 9R45).", "Our DFT code, r²SCAN+rVV10 single point with density of states (6 atoms, 135 k-points, 1,080-point k-mesh for the density of states): 9 s on 4 vCPUs (AMD EPYC 9R45).", "Our DFT code, r²SCAN+rVV10+SOC single point with density of states (6 atoms, 135 k-points, 1,080-point k-mesh for the density of states): 4 s on one H100 GPU.", "Together these used 7.7 vCPU-minutes and 4 s of an H100."]}}